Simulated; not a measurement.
{"formula": "Hg3AsS4Cl", "space_group": "P6_3mc", "property": "relaxed structure and ground state", "method": {"name": "r²SCAN+D4", "program": "dft", "in_general": "The crystal is relaxed with density functional theory in a plane-wave PAW code, using r²SCAN+D4, with spin. That is r²SCAN, a meta-GGA functional, with the D4 correction for dispersion forces. DFT starts from a learned potential's guess (PET-MAD or PET-OMat) where that lies near the starting structure, and from the starting structure too where the guess goes far. A few collinear magnetic orders are tried wherever a moment survives, and the relaxation keeps the starting symmetry unless such an order lowers it. All this is at 0 K, for perfectly ordered crystals, without zero-point energy, spin–orbit coupling or a Hubbard U. D4 adds an attraction between pairs of atoms, whose strength goes by their elements, their numbers of neighbours and their estimated charges, and a term for triples. For many elements the pairs' strength can change abruptly with the number of neighbours, which put steps of up to 40 meV per atom in the energies of their measured crystals as we scaled the cells. Such steps turned up with Be, Na, Mg, K, Ca, Cr, Mn, Fe, Co, Ni, Rb, Sr, Tc, Ru, Pd, In, Sn, Cs, Ba, Eu, Re, Os, Tl and Pb, though seldom with some of them. Smaller ones, of up to about 7 meV per atom, also turned up with some of the other elements, most often Mo and W."}, "values": {"volume_Å3_per_atom": 24.42, "density_g_per_cm3": 6.35, "formation_energy_eV_per_atom": -0.34, "band_gap_eV": 1.7, "least_direct_gap_eV": 2.12, "magnetic_order": "none"}, "structure": {"cell": {"a": 7.493, "c": 9.039}, "sites": [["Hg", "6c", 0.4964, 0.5036, 0], ["As", "2a", 0, 0, 0.0195], ["S", "2b", "1/3", "2/3", 0.1389], ["S", "6c", 0.1484, 0.8516, 0.3839], ["Cl", "2b", "1/3", "2/3", 0.716]], "relaxed_in": "r²SCAN+D4", "starting_structure": "a measured one from the Crystallography Open Database", "before_relaxation": {"space_group": "P6_3mc", "cell": {"a": 7.431, "c": 9.003}, "sites": [["Hg", "6c", 0.4959, 0.5041, 0], ["As", "2a", 0, 0, 0.0227], ["S", "2b", "1/3", "2/3", 0.1387], ["S", "6c", 0.1486, 0.8514, 0.3859], ["Cl", "2b", "1/3", "2/3", 0.7193]]}}, "measured": ["Measured at an unlisted temperature: a = 7.431 Å and c = 9.003 Å (Inorganic Chemistry, 2000; COD 4321633). The relaxed volume is 2.1% larger. In the measured cell, the relaxed fractional coordinates put every atom within 0.02 Å of its measured place."], "notes_on_the_results": {"notes": ["Relaxed Hg₃AsS₄Cl: space group P6_3mc, 18 atoms in the primitive cell, 24.42 Å³ per atom, 6.35 g/cm³", "Neighbours: Hg has 3 S (1 at 2.46 and 2 at 2.54 Å) and 2 Cl at 2.95 and 3.33 Å. As has 3 S at 2.28 Å [AsS₃ trigonal pyramid]. S1 has 3 Hg at 2.46 Å. S2 has 1 As at 2.28 Å and 2 Hg at 2.54 Å. Cl has 6 Hg (3 at 2.95 and 3 at 3.33 Å). The shortest Hg–Hg distance is 3.67 Å.", "Formation energy: −0.340 eV per atom, from solid Hg (space group R-3m), grey As (space group R-3m), orthorhombic S₈ (space group Fddd) and Cl₂ molecules.", "Magnetism: no moments survive from a start with parallel spins.", "Band gap (r²SCAN+D4): 1.70 eV, indirect, from K to a point near k = (0, 0, 0.25). The least direct gap is 2.12 eV, at a point near k = (0.03, 0.03, 0). Here k is in the reciprocal axes of the conventional cell."]}, "run_times": {"this_calculation": ["The learned potential PET-MAD, first guess at the structure, which DFT may not use (18 atoms): 10 s on 4 vCPUs (AMD EPYC).", "r²SCAN+D4 single point (18 atoms, 3×3×3 k-mesh, spin-polarised): 24 s on 4 vCPUs (AMD EPYC).", "r²SCAN+D4 relaxation (18 atoms, 3×3×3 k-mesh, 7 steps): 33 s on 4 vCPUs (AMD EPYC).", "r²SCAN+D4 relaxation (18 atoms, 100 k-points, 2 steps): 12 s on 16 vCPUs (Intel Xeon).", "r²SCAN+D4 single point with band energies (18 atoms, 3×3×3 k-mesh, bands at 35 k-points): 17 s on 16 vCPUs (Intel Xeon).", "r²SCAN+D4 single point with band energies, 2 runs (18 atoms, 3×3×3 k-mesh): 21 s (bands at 12 k-points) and 35 s (bands at 14 k-points) on 4 vCPUs (AMD EPYC).", "Together these used 16 vCPU-minutes."]}}